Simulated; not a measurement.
{"step": "Ta(C2H5)F4* → TaF4* + C2H5*", "face": "Al₃Ta(110)", "about": "Part of a network of reactions for the thermal atomic layer deposition of Al3Ta on itself. The slab was cut from the crystal at rev-vdW-DF2's lattice (a = 3.846, c = 8.550 Å), and is 8.1 Å thick, with its lowest 57% of atoms held and Al outermost. In rev-vdW-DF2 it had the lowest surface energy of 23 endings of 9 low-index faces that aren't polar, each in its smallest cell, at chemical potentials midway between those of the film's equilibria with its two neighbouring solids. In rev-vdW-DF2's tests of this slab with Cl, CO and an adatom, a finer k-mesh than the energies' moved an energy of adsorption by up to 0.01 eV (0.7%), a wider cell (where the site was the same) by 0.01 eV (0.6%), and more held layers by 0.04 eV (2.3%), where the percentages are of those energies' mean size.", "method": "Plane-wave PAW DFT in our DFT code. rev-vdW-DF2 made the structures and vibrations, from starts that learned potentials proposed, and r²SCAN+rVV10, optB88-vdW and RPBE are single points on those structures. optB88-vdW is close kin to rev-vdW-DF2, so their agreement shows little, and RPBE has no dispersion, so it binds large fragments too weakly. A star marks what is adsorbed. Each fragment is alone in its cell on a clean face, where a film that grows is crowded and rough. Energies are electronic, with no zero-point energy unless they say so. The slab is Al66Ta18, with its lowest 48 atoms held, in a cell of 1.40 nm² by 25 Å, with a dipole correction. Its k-mesh is 2×2 shifted for structures and 3×3 for energies, which are extrapolated from a Gaussian smearing of 0.2 eV. Each energy had a search for lower electronic states. rev-vdW-DF2's also tested for a magnet, and the other methods have spin only where it found one. Wavenumbers are with the slab held still, so by the reduced mass the stretch of a bond to one of its atoms is too low, by up to about half where that atom is much the lighter. Reactants and products are each at their lowest found, and apart, from runs that aren't among those timed here. Atoms count as bonded within 1.22 times the sum of their covalent radii plus 0.1 Å, and hollows of different stacking aren't told apart.", "search": "The learned potential PET-MAD began 18 scans and 40 guesses with the bonds half made, and refined the lowest, which it also tried at 24 other places. Another learned potential climbed from 32 copies of the lowest tops. DFT tried 2 of the lowest paths, and a lower one may exist. Moves between sites and conformers are taken to be faster than the step. One calculator jumped between all these structures, which is the likely cause of any warning on its trajectory's energy.", "known_errors": ["Against 15 barriers of small molecules on Ru, Rh, Ir and NiAl, derived from measurements (three are those of functionals that match molecular beams, one of them RPBE), the mean absolute error was 0.41 eV (46% of the mean size) in rev-vdW-DF2, 0.50 (55%) in r²SCAN+rVV10, 0.35 (39%) in optB88-vdW and 0.16 (18%) in RPBE. On average rev-vdW-DF2 put the 7 from the gas 0.56 eV (77%) too low, the 5 splittings on the surface 0.29 eV (31%) too low and the 3 recombinations 0.28 eV (22%) too high. In rev-vdW-DF2, 29 differences between them of over 0.2 eV (0.87 on average) were 58% off, and 86% had the right sign. So rev-vdW-DF2 missed our pass mark (0.2 eV and 25%, with differences under 50% off and 85% right in sign). RPBE met it. Trends between faces are barely tested. No measured case had a halogen, a precursor or a large ligand, or was on Mo or a silicide.", "In all 26 whole reactions that were checked against tabulated enthalpies (of metal halides, carbonyls and RuO₄), all four methods put the way from the gaseous precursor to the film too far uphill, by a mean 1.6 to 1.9 eV a molecule (47% to 57% of the mean size). Their spread doesn't show this error, and how it's shared among the steps is unknown.", "A random 162 steps were searched again on PET-MAD alone, about three times as hard and from another seed. In rev-vdW-DF2 its top was over 0.1 eV lower (about 14% of a typical barrier) in 24, and that much higher in 11. Only 10 of the lower ones were converged saddles that lead to the products, and those were at most 0.5 eV lower.", "As a test of the program alone, VASP made r²SCAN+rVV10 single points on the same structures for 1099 steps of smaller fragments without spin. Its barriers differed from our DFT code's by a mean 0.004 eV (0.6% of their mean size), and by at most 0.03."], "outcome": "The top is a saddle that was converged on DFT's forces, with a negative curvature along its mode. DFT relaxations from its two sides gave the structures before and after it. Those could stop at 0.05 eV/Å, so either may be a shelf and no true minimum. The saddle's mode hardly changes the reacting Ta–C distance, so it's mainly another motion, such as a turn, a slide or an approach to the slab.", "top_above_the_reactants_eV": {"r²SCAN+rVV10": 0.6, "optB88-vdW": 0.42, "RPBE": 0.29}, "reaction_energy_eV": {"rev-vdW-DF2": -0.1, "r²SCAN+rVV10": 0.11, "optB88-vdW": -0.09, "RPBE": -0.35, "range": "0.46 eV, 283% of their mean size (0.21 eV without RPBE)", "signs": "differ"}, "rates": {"about": "By transition-state theory, at kT/h over the highest in free energy of the top and the two sides, with no tunnelling, diffusion or count of equivalent paths. Where two fragments meet, a constant is per site, and is to be multiplied by both coverages. The adsorbate's atoms vibrate harmonically on a rigid slab, with imaginary modes and those under 50 cm⁻¹ raised to that, which understates the entropy of what is loosely bound.", "°C": [200, 300, 400], "forward": {"rev-vdW-DF2_zero_point_change_to_the_top_eV": -0.02, "rev-vdW-DF2_prefactor_over_the_top_at_300_°C_per_s": "6.1e+12", "log10_rate_constant_per_s": {"rev-vdW-DF2": [8.7, 9.4, 10.0], "r²SCAN+rVV10": [6.6, 7.7, 8.5], "optB88-vdW": [8.5, 9.3, 9.8], "RPBE": [9.9, 10.4, 10.8], "range": [3.3, 2.7, 2.3], "range_without_RPBE": [2.1, 1.7, 1.5]}}, "backward": {"rev-vdW-DF2_zero_point_change_to_the_top_eV": 0.03, "rev-vdW-DF2_prefactor_over_the_top_at_300_°C_per_s": "6.4e+11", "log10_rate_constant_per_s": {"rev-vdW-DF2": [6.1, 7.1, 7.8], "r²SCAN+rVV10": [6.4, 7.3, 7.9], "optB88-vdW": [6.1, 7.1, 7.8], "RPBE": [4.7, 5.9, 6.8], "range": [1.7, 1.4, 1.1], "range_without_RPBE": [0.3, 0.2, 0.1]}}}, "in_rev-vdW-DF2": {"apart": {"Ta(C2H5)F4*": "Ta to 4 Al and 1 Ta; F to 1 Al (×4)", "TaF4*": "Ta to 4 Al and 1 Ta; F to 1 Al (×4)", "C2H5*": "C to 1 Al"}, "along_the_path": {"before": {"eV_against_the_top_on_the_structures_mesh": -0.21, "parting_Ta1–C2_Å": 2.52, "bonded": "Ta to 4 Al and 1 Ta; C to 1 Al; F to 1 Al (×3)"}, "top": {"eV_against_the_top_on_the_structures_mesh": 0.0, "parting_Ta1–C2_Å": 3.5, "bonded": "Ta to 4 Al and 1 Ta; C to 1 Al; F to 1 Al (×3)"}, "after": {"eV_against_the_top_on_the_structures_mesh": -0.01, "parting_Ta1–C2_Å": 3.56, "bonded": "Ta to 4 Al and 1 Ta; C to 1 Al; F to 1 Al (×2)"}}, "at_the_top": {"bonds_to_the_slab_Å": {"Ta1–Ta(s)": [2.7], "Ta1–Al(s)": [2.91, 2.96, 3.15, 3.18], "C2–Al(s)": [2.07], "F10–Al(s)": [2.35], "F11–Al(s)": [1.83], "F12–Al(s)": [1.93]}, "own_bonds_Å": {"C2–C5": 1.52, "Ta1–F9": 1.89, "Ta1–F10": 1.95, "Ta1–F11": 2.12, "Ta1–F12": 2.04}, "bader_charge_e": -2.11, "bader_charges_e": {"Ta1": 1.64, "C2": -0.59, "C5": 0.03, "F9": -0.68, "F10": -0.75, "F11": -0.85, "F12": -0.82}, "work_function_eV": {"clean": 4.01, "with_it": 4.19}, "d_band_centre_of_the_bonded_atoms_when_clean_eV": 0.47, "largest_move_of_a_slab_atom_Å": 0.46, "wavenumbers_cm-1": "24 59 76 89 100 105 127 144 173 191 204 225 239 272 303 361 394 408 442 534 586 601 893 932 992 1138 1209 1349 1394 1415 1436 2881 2900 2937 2979 3026", "structure_Å": "Ta1 0.00 0.00 1.56; C2 1.10 -3.24 2.32; H3 1.08 -2.41 3.03; H4 2.10 -3.70 2.43; C5 0.03 -4.26 2.67; H6 -0.99 -3.85 2.59; H7 0.15 -4.63 3.70; H8 0.06 -5.15 2.02; F9 1.69 -0.42 2.31; F10 -1.27 -1.35 2.15; F11 0.93 1.89 1.80; F12 -1.50 1.36 1.86; Ta(s) -0.07 -0.17 -1.13; Al(s) -1.57 1.99 0.03; Al(s) 1.33 -2.63 0.35; Al(s) 1.36 2.07 0.03; Al(s) -1.48 -2.32 0.02"}}, "doubts": ["Some of these results are doubtful; see the notes after them."], "notes_on_the_results": {"doubts": ["On a rigid slab the saddle has no imaginary mode, so its lowest one is left out of the rates."]}, "run_times": ["a search for a fragment's poses with the learned potential PET-MAD (96 atoms): 311 s on 16 vCPUs (AMD EPYC).", "a search for a step's saddles with the learned potential PET-MAD (96 atoms): 1,500 s on 16 vCPUs (AMD EPYC).", "rev-vdW-DF2 search for a saddle and its ends in our DFT code, with the learned potential PET-MAD choosing the steps, 2 runs (96 atoms): 452 to 1,644 s each on 16 vCPUs (AMD EPYC, Intel Xeon).", "rev-vdW-DF2 relaxation of a slab in our DFT code (84 atoms): 35 s on 16 vCPUs (AMD EPYC).", "rev-vdW-DF2 single point on a slab in our DFT code, with a search for lower electronic states, 3 runs (84 to 96 atoms): 18 to 625 s each on 16 vCPUs (AMD EPYC, Intel Xeon).", "r²SCAN+rVV10 single point on a slab in our DFT code, with a search for lower electronic states, 2 runs (84 to 96 atoms): 126 to 474 s each on 16 vCPUs (AMD EPYC, Intel Xeon).", "optB88-vdW single point on a slab in our DFT code, with a search for lower electronic states, 2 runs (84 to 96 atoms): 29 to 56 s each on 16 vCPUs (AMD EPYC).", "RPBE single point on a slab in our DFT code, with a search for lower electronic states, 2 runs (84 to 96 atoms): 28 to 59 s each on 16 vCPUs (AMD EPYC).", "searches for saddles and their ends with a learned potential, and not DFT (96 atoms): 27 s on one shared H100.", "rev-vdW-DF2 force constants of an adsorbate by finite differences in our DFT code, 2 runs (96 atoms): 1,009 to 3,116 s each on 16 vCPUs (AMD EPYC, Intel Xeon)."]}